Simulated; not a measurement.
{"material": "amorphous Ta₀.₈Al₀.₂O₂.₃ on SiGe₃", "family": "amorphous insulators on silicon, germanium and other cubic channels", "design": {"channel": "SiGe3", "host": "Ta", "guest": "Al", "share": 0.2, "nitrogen": 0}, "what": "one cell of amorphous Ta₀.₈Al₀.₂O₂.₃", "formula": "Al6Ta24O69", "method": "Quenched from the melt with the learned potential PET-MAD, which also gave the vibrations, and relaxed with its cell in r²SCAN (our DFT code). The gap with vibrations is from one snapshot, so its difference from the gap at rest is noisy. A gap is at Γ. It passes over one filled level for every 20 anions, and up to as many empty ones that are spread over fewer than ten atoms. The optical permittivity is from r²SCAN in VASP.", "check_against_measurements": {"summary": "This method failed its check, against internal photoemission from one group on 12 channels and photoemission from seven groups on silicon. Between channels, a change in the insulator's conduction edge over the channel's valence edge was 0.68 eV off (root mean square), where 0.5 was allowed and predicting no change gives 0.70. A change of insulator was 0.69 eV off for electrons, against 0.64, and 0.87 for holes, against 0.92. Without silica, both were about twice as far off as predicting no change. Against internal photoemission, the conduction edges of insulators other than silica lay 0.5 eV too low on silicon, on average, and 0.5 eV too high on germanium. Barriers for holes were 0.7 eV too high on average, and Al₂O₃'s and HfO₂'s on silicon 0.9 to 2.3 eV too high. Nine of the alloy channels weren't compared, SiGe among them. The channel's gap, which the barrier for electrons subtracts, is unchecked, as are the density, the permittivity and the bonds.", "properties": {}}, "caveats": ["By our own rule, a cell is partly crystallised if its cations' strongest Bragg peak is over half a perfect crystal's. Glassy ones have 0.15 to 0.4 of it, and some lie between.", "The hybrid's gaps of these glasses can miss those of real films by about 2 eV either way. Silica's is 9.9 eV against a measured 8.9 (Afanas'ev and Stesmans, 2000)."], "quench_ps": 13.8, "partly_crystallised": false, "density_g_cm3": 6.097, "optical_permittivity_zz": 3.512, "gap_ev": {"r2scan": 3.821, "hse06": 4.899, "dielectric_dependent_pbe0": 5.995, "dielectric_dependent_pbe0_with_vibrations": 5.499}, "cations": {"Al": {"anions_around": 4.167, "median_bond_angstrom": 1.77}, "Ta": {"anions_around": 5.625, "median_bond_angstrom": 1.959}}, "largest_force_left_ev_angstrom": 0.04, "structure_from_learned_potential": {"lattice_angstrom": [[11.51, 0.0, 0.0], [0.0, 11.51, 0.0], [0.0, 0.0, 11.51]], "sites_fractional": [["O", 0.5297, 0.4207, 0.5476], ["O", 0.69, 0.7936, 0.6238], ["O", 0.082, 0.3165, 0.6377], ["Al", 0.399, 0.4402, 0.952], ["Al", 0.4278, 0.3681, 0.6623], ["O", 0.0764, 0.9948, 0.4441], ["Ta", 0.6841, 0.12, 0.3847], ["Ta", 0.5541, 0.4109, 0.3768], ["O", 0.1561, 0.5158, 0.8437], ["O", 0.6452, 0.466, 0.2451], ["Ta", 0.5102, 0.9519, 0.2219], ["O", 0.3071, 0.6973, 0.7665], ["O", 0.3764, 0.4624, 0.7961], ["Ta", 0.9344, 0.0733, 0.9384], ["O", 0.8509, 0.4994, 0.1306], ["O", 0.8955, 0.7035, 0.7335], ["O", 0.5508, 0.9711, 0.055], ["O", 0.9615, 0.7711, 0.0547], ["O", 0.1859, 0.836, 0.1562], ["O", 0.5702, 0.3681, 0.7342], ["Ta", 0.8521, 0.6482, 0.0476], ["Ta", 0.0023, 0.5839, 0.7919], ["O", 0.4264, 0.5449, 0.0685], ["O", 0.9322, 0.1296, 0.6196], ["O", 0.6884, 0.2838, 0.4193], ["O", 0.517, 0.3456, 0.9534], ["O", 0.1566, 0.4888, 0.4199], ["O", 0.2516, 0.8135, 0.413], ["Ta", 0.3974, 0.1433, 0.4715], ["O", 0.7018, 0.8515, 0.8558], ["Ta", 0.6754, 0.8165, 0.4609], ["O", 0.2867, 0.417, 0.6069], ["Al", 0.8759, 0.3106, 0.3979], ["O", 0.4094, 0.0379, 0.3071], ["Al", 0.1694, 0.7649, 0.2904], ["Ta", 0.6942, 0.4167, 0.6085], ["Ta", 0.9337, 0.2854, 0.6959], ["O", 0.9162, 0.8821, 0.5805], ["O", 0.4409, 0.7584, 0.9934], ["Ta", 0.3921, 0.8079, 0.8512], ["O", 0.4871, 0.9376, 0.8163], ["O", 0.9211, 0.1631, 0.0756], ["Ta", 0.639, 0.2904, 0.8659], ["Ta", 0.1312, 0.4816, 0.0271], ["Ta", 0.6206, 0.9816, 0.9109], ["Ta", 0.1585, 0.3434, 0.4884], ["O", 0.435, 0.8032, 0.2083], ["O", 0.4531, 0.5439, 0.3658], ["O", 0.6006, 0.136, 0.8496], ["O", 0.9311, 0.4431, 0.764], ["O", 0.4693, 0.2776, 0.3595], ["O", 0.7776, 0.0373, 0.9486], ["O", 0.7565, 0.3199, 0.9791], ["O", 0.0284, 0.2938, 0.4103], ["O", 0.0232, 0.3577, 0.0264], ["O", 0.9573, 0.2024, 0.8398], ["Ta", 0.3541, 0.678, 0.1151], ["Al", 0.0554, 0.5466, 0.3223], ["O", 0.5349, 0.7031, 0.7883], ["O", 0.8415, 0.3053, 0.2457], ["Ta", 0.6903, 0.7082, 0.7674], ["O", 0.058, 0.9807, 0.0022], ["O", 0.1004, 0.598, 0.6557], ["O", 0.9837, 0.5698, 0.9617], ["O", 0.2567, 0.8747, 0.9178], ["O", 0.2608, 0.2337, 0.4298], ["O", 0.3151, 0.0181, 0.5297], ["O", 0.7596, 0.2997, 0.7322], ["O", 0.2838, 0.6536, 0.2704], ["O", 0.7554, 0.6412, 0.9193], ["O", 0.2659, 0.3965, 0.0105], ["O", 0.6994, 0.4973, 0.4513], ["O", 0.9583, 0.9666, 0.802], ["O", 0.6325, 0.0927, 0.2383], ["O", 0.1043, 0.5051, 0.1825], ["O", 0.6206, 0.8831, 0.3155], ["O", 0.7618, 0.7002, 0.4003], ["Ta", 0.0048, 0.8418, 0.7161], ["Ta", 0.7716, 0.5593, 0.2963], ["O", 0.0729, 0.7535, 0.8505], ["O", 0.7131, 0.5516, 0.6886], ["O", 0.5141, 0.7613, 0.466], ["O", 0.9107, 0.4913, 0.3527], ["Ta", 0.8768, 0.3227, 0.0929], ["O", 0.7614, 0.9695, 0.4546], ["Ta", 0.379, 0.6817, 0.4201], ["Ta", 0.9283, 0.0255, 0.4985], ["O", 0.4166, 0.2235, 0.6109], ["Al", 0.2001, 0.9247, 0.5085], ["O", 0.3254, 0.6308, 0.558], ["O", 0.5615, 0.0842, 0.4825], ["O", 0.7624, 0.6849, 0.1817], ["O", 0.2124, 0.6546, 0.0304], ["Ta", 0.2554, 0.5547, 0.7034], ["O", 0.0435, 0.6957, 0.3213], ["O", 0.1443, 0.8717, 0.641], ["O", 0.8574, 0.1455, 0.3989], ["Ta", 0.1173, 0.8287, 0.0065], ["O", 0.8514, 0.3546, 0.5521]]}, "structure_after_r2scan": {"lattice_angstrom": [[11.661, 0.156, 0.285], [0.156, 11.556, -0.193], [0.285, -0.193, 11.348]], "sites_fractional": [["O", 0.5268, 0.4369, 0.553], ["O", 0.6832, 0.7839, 0.6305], ["O", 0.0851, 0.3022, 0.63], ["Al", 0.397, 0.4471, 0.9401], ["Al", 0.4283, 0.3697, 0.6578], ["O", 0.0698, 0.9864, 0.4359], ["Ta", 0.6775, 0.1149, 0.3987], ["Ta", 0.5542, 0.4112, 0.3793], ["O", 0.1575, 0.5192, 0.833], ["O", 0.6501, 0.4546, 0.2465], ["Ta", 0.5164, 0.9376, 0.2267], ["O", 0.3257, 0.6968, 0.7625], ["O", 0.3812, 0.4665, 0.7847], ["Ta", 0.9328, 0.0721, 0.9423], ["O", 0.8522, 0.5014, 0.1297], ["O", 0.8943, 0.6984, 0.7326], ["O", 0.5633, 0.9576, 0.0625], ["O", 0.9647, 0.7688, 0.0679], ["O", 0.1967, 0.8309, 0.1516], ["O", 0.572, 0.3385, 0.7206], ["Ta", 0.8532, 0.6536, 0.0547], ["Ta", 0.0038, 0.5829, 0.7872], ["O", 0.4194, 0.5582, 0.0497], ["O", 0.9262, 0.1235, 0.6166], ["O", 0.671, 0.275, 0.4539], ["O", 0.5174, 0.3556, 0.9479], ["O", 0.1487, 0.4896, 0.4179], ["O", 0.2565, 0.8248, 0.4086], ["Ta", 0.3928, 0.144, 0.4643], ["O", 0.7142, 0.8562, 0.8461], ["Ta", 0.6669, 0.8152, 0.4687], ["O", 0.285, 0.4219, 0.5987], ["Al", 0.8909, 0.2887, 0.3974], ["O", 0.4116, 0.0341, 0.3057], ["Al", 0.1708, 0.7751, 0.294], ["Ta", 0.6925, 0.4039, 0.605], ["Ta", 0.937, 0.2802, 0.6952], ["O", 0.9124, 0.876, 0.5805], ["O", 0.4234, 0.7855, 0.0076], ["Ta", 0.3964, 0.813, 0.853], ["O", 0.4934, 0.9389, 0.8261], ["O", 0.926, 0.1687, 0.081], ["Ta", 0.6436, 0.2897, 0.8668], ["Ta", 0.1286, 0.4848, 0.0201], ["Ta", 0.6298, 0.9797, 0.9132], ["Ta", 0.1601, 0.3449, 0.48], ["O", 0.4367, 0.7894, 0.2303], ["O", 0.4571, 0.5474, 0.3596], ["O", 0.6139, 0.1345, 0.8558], ["O", 0.9402, 0.4424, 0.7536], ["O", 0.4763, 0.2773, 0.3583], ["O", 0.7807, 0.035, 0.9641], ["O", 0.7558, 0.3165, 0.986], ["O", 0.0389, 0.2856, 0.3999], ["O", 0.0206, 0.3618, 0.022], ["O", 0.9552, 0.198, 0.838], ["Ta", 0.3423, 0.6862, 0.1133], ["Al", 0.0579, 0.5624, 0.3246], ["O", 0.5434, 0.7038, 0.814], ["O", 0.8434, 0.3189, 0.2563], ["Ta", 0.6956, 0.6992, 0.7714], ["O", 0.0491, 0.9747, 0.0056], ["O", 0.1056, 0.6133, 0.6524], ["O", 0.9827, 0.5707, 0.9583], ["O", 0.2496, 0.8752, 0.9079], ["O", 0.2676, 0.241, 0.4106], ["O", 0.2965, 0.0347, 0.5279], ["O", 0.7672, 0.3087, 0.7396], ["O", 0.2774, 0.6521, 0.2699], ["O", 0.7592, 0.6517, 0.9275], ["O", 0.2654, 0.4013, 0.9999], ["O", 0.7027, 0.4872, 0.4512], ["O", 0.9546, 0.9638, 0.8013], ["O", 0.6344, 0.0863, 0.2509], ["O", 0.1018, 0.5158, 0.1782], ["O", 0.6279, 0.874, 0.3144], ["O", 0.7517, 0.6938, 0.4085], ["Ta", 0.0018, 0.8366, 0.7114], ["Ta", 0.774, 0.5514, 0.3003], ["O", 0.0665, 0.7556, 0.8502], ["O", 0.7089, 0.5418, 0.6936], ["O", 0.5089, 0.7686, 0.4724], ["O", 0.9171, 0.5131, 0.3528], ["Ta", 0.8761, 0.3272, 0.0942], ["O", 0.7544, 0.9668, 0.4645], ["Ta", 0.3832, 0.6908, 0.4077], ["Ta", 0.9209, 0.0151, 0.4956], ["O", 0.4075, 0.2285, 0.6035], ["Al", 0.1942, 0.9331, 0.5062], ["O", 0.3176, 0.6395, 0.544], ["O", 0.5487, 0.0691, 0.4865], ["O", 0.7595, 0.6828, 0.1922], ["O", 0.207, 0.6541, 0.0217], ["Ta", 0.2593, 0.564, 0.6923], ["O", 0.0477, 0.7112, 0.3332], ["O", 0.1395, 0.8743, 0.6371], ["O", 0.8539, 0.1361, 0.3951], ["Ta", 0.1162, 0.8245, 0.0032], ["O", 0.8551, 0.3423, 0.5479]]}, "run_times": ["r²SCAN and HSE06 on the channel's crystal in our DFT code (8 atoms): 227 s on 16 vCPUs (AMD EPYC).", "melt, quench and vibrations of the glass with PET-MAD, 6 runs (99 atoms): 953 to 1,958 s each on 4 vCPUs (AMD EPYC, Intel Xeon).", "r²SCAN relaxation of the glass in our DFT code, 6 runs (99 atoms): 158 to 726 s each on 16 vCPUs (AMD EPYC, Intel Xeon).", "levels of the glass in our DFT code, once with HSE06 and twice with dielectric-dependent PBE0, 6 runs (99 atoms): 234 to 569 s each on 16 vCPUs (AMD EPYC, Intel Xeon).", "melt and quench of the insulator on the channel with PET-MAD, 10 runs (223 atoms): 582 to 955 s each on 16 vCPUs (Intel Xeon).", "r²SCAN relaxation of the stack in our DFT code, 10 runs (223 atoms): 179 to 916 s each on 16 vCPUs (AMD EPYC, Intel Xeon)."]}